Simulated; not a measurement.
{"formula": "CsAgBrF", "space_group": "P6_3mc", "property": "electric field gradients and quadrupole couplings", "method": {"name": "r²SCAN+rVV10", "program": "dft", "known_error": "In our tests on 74 crystals, 83 quadrupole couplings of various elements lay typically 10% from the measured ones, and within 25% four times in five, though small ones can be far off."}, "notes": ["The gradients are for atoms at rest. Vzz is the tensor's principal value of largest size. A coupling is the size of eQVzz/h, for the isotope's tabulated quadrupole moment Q (Stone, IAEA, INDC(NDS)-0833, 2021).", "The remaining notes are on the crystal's structure and ground state.", "r²SCAN+rVV10 puts Cu's and Ag's filled d levels too high, so such a compound's gap is typically 1 to 2 eV too narrow, and can close."], "values": {"sites": {"Cs": {"Vzz_1e21_V_per_m2": 6.52, "asymmetry": 0.0, "isotope": "133Cs", "quadrupole_coupling_size_MHz": 0.541, "highest_NQR_line_MHz": 0.116}, "Ag": {"Vzz_1e21_V_per_m2": -3.36, "asymmetry": 0.0}, "Br": {"Vzz_1e21_V_per_m2": -15.9, "asymmetry": 0.0, "Vzz_axis": "along c", "isotope": "79Br", "quadrupole_coupling_size_MHz": 119, "highest_NQR_line_MHz": 59.3}, "F": {"Vzz_1e21_V_per_m2": 5.52, "asymmetry": 0.0}}}, "structure": {"cell": {"a": 4.55, "c": 13.113}, "sites": [["Cs", "2b", "1/3", "2/3", 0], ["Ag", "2a", 0, 0, 0.2416], ["Br", "2b", "1/3", "2/3", 0.2952], ["F", "2a", 0, 0, 0.0704]], "relaxed_in": "r²SCAN+rVV10", "starting_structure": "a calculated one from the Alexandria database"}, "ground_state": {"method": "r²SCAN+rVV10", "program": "dft", "energy_above_hull_meV_per_atom": 44, "magnetic_order": "none"}, "notes_on_the_results": {"notes": ["By Löwdin's projections, Br's p orbital along the axis of Vzz holds 1.86 electrons, and the two across it 1.80 each on average. These counts move charge from anions to cations, so they compare only between sites with like neighbours, and to about 0.03 electron. In our tests an imbalance of under 0.2 electron followed the gradient poorly."]}, "run_times": {"this_property": ["r²SCAN+rVV10 single point with electric field gradients (8 atoms, 192 k-points): 10 s on 4 vCPUs (AMD EPYC).", "r²SCAN+rVV10 single point (8 atoms, 192 k-points): 19 s on 4 vCPUs (AMD EPYC).", "Together these used 1.9 vCPU-minutes."]}}